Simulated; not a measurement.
{"formula": "La3CoIn", "space_group": "C2/m", "property": "Bader charges", "method": {"name": "r²SCAN, with Bader's analysis of the density", "program": "our DFT code", "known_error": "In our tests on over 100 crystals, our DFT code's and VASP's mean charges of an element differed by 0.01 e in the median, and by about 0.3 e at most, in perchlorates, where our DFT code's match a calculation with all the electrons."}, "notes": ["Sites are numbered by element in the order of the structure's list, and are given only where an element's atoms differ by 0.05 e or more.", "A Bader charge is not an oxidation state: in a salt it's usually smaller, and in an alloy it also counts how the atoms share the space.", "Our own script averages the atoms' charges, and gives any maximum of the density on a bond between two like atoms of a non-metal or metalloid to those atoms.", "Electrons between the atoms, as in an electride, count as an atom's unless the density has a maximum there.", "The remaining notes are on the crystal's structure and ground state.", "r²SCAN puts the magnetic metals Cr, Fe and Co too low in energy beside many of their compounds, so one that has been made can seem unstable, most of all where that element is among its competing phases."], "caution": "The crystal's structure or ground state is in some doubt; see the notes after the results.", "values": {"mean_charges_e": {"La": 0.98, "Co": -1.52, "In": -1.41}, "charges_of_unlike_sites_e": {"La1": 0.95, "La2": 1.0, "La3": 0.98}, "mean_basin_volumes_Å3": {"La": 28.5, "Co": 24.9, "In": 40.2}}, "structure": {"cell": {"a": 12.322, "b": 5.672, "c": 9.468, "beta": 114.45}, "sites": [["La", "4i", 0.0878, 0, 0.2244], ["La", "4i", 0.1635, 0, 0.656], ["La", "4i", 0.3675, 0, 0.0929], ["Co", "4i", 0.126, 0, 0.9343], ["In", "4i", 0.3991, 0, 0.5445]], "relaxed_in": "r²SCAN", "starting_structure": "a calculated one from the Alexandria database"}, "ground_state": {"method": "r²SCAN", "program": "our DFT code", "energy_above_hull_meV_per_atom": 93, "magnetic_order": "none"}, "notes_on_the_results": {"notes": ["The remaining notes are on the crystal's structure and ground state.", "Another structure of this formula, one built by analogy with a form of La₃CoTl, in space group P6_3/mmc, lies 92 meV per atom below the crystal."]}, "run_times": {"this_property": ["Our DFT code, r²SCAN single point with Bader charges (10 atoms, 288 k-points): 23 s on 16 vCPUs (Intel Xeon)."]}}